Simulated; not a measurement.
{"formula": "C18H15CrNO3", "space_group": "P-1", "property": "Bader charges", "method": {"name": "r²SCAN+rVV10, with Bader's analysis of the density", "program": "our DFT code", "known_error": "In our tests on over 100 crystals, our DFT code's and VASP's mean charges of an element differed by 0.01 e in the median, and by about 0.3 e at most, in perchlorates, where our DFT code's match a calculation with all the electrons."}, "notes": ["Sites are numbered by element in the order of the structure's list, and are given only where an element's atoms differ by 0.05 e or more.", "A Bader charge is not an oxidation state: in a salt it's usually smaller, and in an alloy it also counts how the atoms share the space.", "Our own script averages the atoms' charges, and gives any maximum of the density on a bond between two like atoms of a non-metal or metalloid to those atoms.", "The remaining notes are on the crystal's structure and ground state.", "In a crystal of molecules, the gap in r²SCAN+rVV10 was typically 35 to 45% narrower than by G₀W₀ in our tests."], "structure": {"cell": {"a": 7.853, "b": 10.054, "c": 10.762, "alpha": 92.39, "beta": 110.73, "gamma": 107.06}, "sites": [["N", "2i", 0.0404, 0.3791, 0.2054], ["H", "2i", 0.0699, 0.9368, 0.4097], ["H", "2i", 0.0721, 0.1541, 1.0163], ["H", "2i", 0.1019, 0.6754, 0.0205], ["H", "2i", 0.0969, 0.0255, 0.8231], ["H", "2i", 0.117, 0.8557, 0.6132], ["H", "2i", 0.1569, 0.3247, 0.576], ["H", "2i", 0.1826, 0.8096, 0.8476], ["H", "2i", 0.2481, 0.7647, 0.449], ["H", "2i", 0.2201, 0.5085, 0.0619], ["H", "2i", 0.2597, 0.559, 0.7944], ["H", "2i", 0.2844, 0.3914, 0.8501], ["H", "2i", 0.35, 0.5381, 0.519], ["H", "2i", 0.4333, 0.6547, 0.3543], ["H", "2i", 0.4261, 0.6616, 0.1187], ["H", "2i", 0.4201, 0.3746, 0.2122], ["Cr", "2i", 0.292, 0.9383, 0.2351], ["C", "2i", 0.0058, 0.1729, 0.9147], ["C", "2i", 0.0201, 0.1004, 0.8066], ["C", "2i", 0.0285, 0.7603, 0.6321], ["C", "2i", 0.0636, 0.7353, 0.7633], ["C", "2i", 0.0733, 0.8768, 0.3253], ["C", "2i", 0.0955, 0.7295, 0.1069], ["C", "2i", 0.1221, 0.3393, 0.4718], ["C", "2i", 0.1744, 0.7801, 0.3476], ["C", "2i", 0.1859, 0.4744, 0.3056], ["C", "2i", 0.1878, 0.7059, 0.238], ["C", "2i", 0.2308, 0.4587, 0.4404], ["C", "2i", 0.3004, 0.6036, 0.2661], ["C", "2i", 0.359, 0.0306, 0.1084], ["C", "2i", 0.3459, 0.4902, 0.82], ["C", "2i", 0.3534, 0.5651, 0.1482], ["C", "2i", 0.3786, 0.1107, 0.3365], ["C", "2i", 0.468, 0.075, 0.6944], ["C", "2i", 0.4789, 0.4748, 0.1829], ["O", "2i", 0.3164, 0.0875, 0.6493], ["O", "2i", 0.4058, 0.0954, 0.0324], ["O", "2i", 0.434, 0.2221, 0.4]], "relaxed_in": "r²SCAN+rVV10", "starting_structure": "a measured one from the Crystallography Open Database"}, "values": {"mean_charges_e": {"N": -1.31, "H": 0.07, "Cr": 1.18, "C": 0.15, "O": -1.24}, "charges_of_unlike_sites_e": {"H1": 0.1, "H2": 0.09, "H3": 0.15, "H4": 0.1, "H5": 0.07, "H6": 0.08, "H7": 0.06, "H8": 0.1, "H9": 0.03, "H10": 0.05, "H11": 0.04, "H12": 0.09, "H13": 0.05, "H14": 0.03, "H15": 0.04, "C1": -0.12, "C2": -0.11, "C3": -0.04, "C4": 0.54, "C5": -0.11, "C6": -0.13, "C7": -0.03, "C8": -0.13, "C9": 0.56, "C10": -0.09, "C11": -0.03, "C12": 0.05, "C13": 0.84, "C14": -0.08, "C15": 0.02, "C16": 0.84, "C17": 0.84, "C18": -0.07}, "mean_basin_volumes_Å3": {"N": 15.4, "H": 6.4, "Cr": 9.1, "C": 10.5, "O": 19.8}}, "ground_state": {"method": "r²SCAN+rVV10", "program": "our DFT code", "energy_above_hull_meV_per_atom": 273, "magnetic_order": "none"}, "notes_on_the_results": {"notes": ["The remaining notes are on the crystal's structure and ground state.", "Its volume ends 5% smaller than in the measured structure from which it began. The calculation leaves out thermal and zero-point expansion."]}, "run_times": {"this_property": ["Our DFT code, r²SCAN+rVV10 single point with Bader charges (76 atoms, 60 k-points): 55 s on 16 vCPUs (AMD EPYC)."]}}